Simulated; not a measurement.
{"formula": "RbK2HoV2O8", "space_group": "P-3m1", "property": "band gap", "method": {"name": "HSE06, without phonons or spin–orbit coupling", "program": "our DFT code"}, "notes": ["Real 4f levels can lie within the gap, and absorb light below it.", "The remaining notes are on the crystal's structure and ground state.", "Ho is calculated as trivalent, with its 4f electrons held in the core, so their moment and levels are left out. Its PAW file is pslibrary's, regenerated with an added f projector that was set by agreement with VASP."], "values": {"band_gap_eV": 4.98, "gap_type": "indirect", "valence_top_at": "M", "conduction_bottom_at": "Γ", "least_direct_gap_eV": 5.1, "least_direct_gap_at": "Γ"}, "structure": {"cell": {"a": 5.922, "c": 7.615}, "sites": [["Rb", "1a", 0, 0, 0], ["K", "2d", "1/3", "2/3", 0.3113], ["Ho", "1b", 0, 0, 0.5], ["V", "2d", "1/3", "2/3", 0.754], ["O", "2d", "1/3", "2/3", 0.9705], ["O", "6i", 0.1751, 0.8249, 0.6737]], "relaxed_in": "r²SCAN", "starting_structure": "a calculated one from the Materials Project"}, "ground_state": {"method": "r²SCAN", "program": "our DFT code", "energy_above_hull_meV_per_atom": 0, "band_gap_eV": 3.8, "magnetic_order_without_4f_moments": "none"}, "notes_on_the_results": {"on_the_method": {"known_error": "In our tests on 35 oxides of early transition metals to which it gave over 4 eV, HSE06's gap was always wider than the measured one, mostly an edge of absorption, by 1.0 eV on average."}}, "run_times": {"this_property": ["Our DFT code, HSE06 single point with band energies (14 atoms, 36 k-points, bands at 4 k-points): 66 s on 16 vCPUs (Intel Xeon)."]}}